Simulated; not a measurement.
{"formula": "PrNi2As2", "space_group": "I4/mmm", "property": "surface energy and work function", "of": {"face": "(0 0 1)", "termination": "half a plane of Pr, with As at 1.35 Å beneath it as cut"}, "method": {"name": "r²SCAN on a slab", "program": "our DFT code", "known_error": "In our r²SCAN tests, work functions were 0.2 eV too low on average and up to 0.7 (37 faces of 16 crystals), and five elements' mean surface energies within 21% of measurement; compounds' are untested."}, "notes": ["The slab has no spin, so any moment that Ni would take up at the face is left out.", "The surface stress is rough: in our test on one face of a metal, it went from 0.8 to 1.9 N/m with the mesh and the thickness.", "The cut leaves half of one plane on each side, and a face that ends in a whole plane can have very different values.", "The cut breaks 23.8 Pr–As (3.20 Å), 23.8 Pr–Ni (3.24 Å) and 6.0 As–As (2.71 Å) bonds per nm², for the two new faces together.", "The slab is bare and stoichiometric. A learned potential (PET-OMat) chose its cut and starting positions, from which r²SCAN relaxed it. A reconstruction may have been missed, and no other thickness was tried.", "The remaining notes are on the crystal's structure and ground state.", "A real form can lie above another if it is made at high pressure or temperature. DFT can also misrank two forms, as r²SCAN puts rutile above anatase, and hcp Co above bcc.", "Pr is calculated as trivalent, with its 4f electrons held in the core, so their moment and levels are left out. Its PAW file is pslibrary's, regenerated with an added f projector that was set by agreement with VASP."], "caution": "The crystal's structure or ground state is in some doubt; see the notes after the results.", "values": {"surface_energy_J_per_m2": 1.06, "work_function_eV": 2.33, "tensile_surface_stress_averaged_over_directions_N_per_m": 1.1, "outer_atoms_move_out_from_slab_middle_A": {"Pr": -0.39}}, "structure": {"cell": {"a": 4.099, "c": 10.04}, "sites": [["Pr", "2a", 0, 0, 0], ["Ni", "4d", 0, 0.5, 0.25], ["As", "4e", 0, 0, 0.365]], "relaxed_in": "r²SCAN", "starting_structure": "a calculated one from the Materials Project", "slab": {"atoms": 30, "thickness_A": 15.1, "surface_cell": {"a": 4.1, "b": 8.2, "gamma": 90.0}}}, "ground_state": {"method": "r²SCAN", "program": "our DFT code", "energy_above_hull_meV_per_atom": 22, "magnetic_order_without_4f_moments": "none"}, "notes_on_the_results": {"notes": ["Another cut of this face gives 1.12 J/m², as the mean of its two sides.", "The remaining notes are on the crystal's structure and ground state.", "The crystal lies 22 meV per atom above another structure of this formula, one from the Materials Project in space group P4/nmm."]}, "run_times": {"this_property": ["The learned potential PET-OMat, first guess at the structure, which DFT may not use (5 atoms): 9 s on 4 vCPUs (Intel Xeon).", "The learned potential PET-OMat, screening and relaxations of candidate slabs, 3 runs (at most 112 atoms): from 42 s (1 face) to 2.5 min (12 faces) on 16 vCPUs (AMD EPYC), summing to 3.9 min.", "Our DFT code, r²SCAN relaxation in a fixed cell, 4 runs (cell with vacuum): from 46 s to 2.0 min (both of those: 30 atoms, 45 k-points, 4 steps) on 16 vCPUs (Intel Xeon), summing to 5.7 min.", "Our DFT code, r²SCAN single point, 5 runs: from 55 s (20 atoms, 196 k-points, cell with vacuum) to 2.2 min (30 atoms, 98 k-points, cell with vacuum) on 16 vCPUs (Intel Xeon), summing to 7.2 min.", "Our DFT code, r²SCAN single point, 2 runs (5 atoms): 78 s (3,528 k-points) and 96 s (2,450 k-points) on 4 vCPUs (Intel Xeon).", "Together these used 4.7 vCPU-hours.", "These runs were for 4 cuts of its faces together."]}}